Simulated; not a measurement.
{"formula": "Cs2AuI6Br", "space_group": "I4/mmm", "property": "relaxed structure and formation energy", "method": {"name": "r²SCAN+rVV10", "program": "dft"}, "notes": ["A learned potential took the relaxation's first steps, and DFT finished it. No distortion of lower symmetry was looked for, except any that an order of spins or orbitals brings, so the crystal may be unstable against one.", "The values with spin–orbit coupling rest on a further run, with no atom moved. All the others leave it out.", "The hull is built from a list of measured and predicted phases of these elements, in the same method. Most of those were relaxed by a learned potential and then loosely by DFT, which in a few left the potential's cell as it was.", "In our tests the cohesive energies of 22 transition metals missed by 0.4 eV per atom on average, and a compound carries its elements' errors in proportion.", "A label such as I1 counts that element's sites, in the structure's order.", "The formation energy is relative to bcc Cs, fcc Au, solid I₂ and solid Br₂.", "Our list of phases has no other structure of this formula, so none was compared.", "With spin–orbit coupling a gap in r²SCAN+rVV10 is usually too narrow, so it needn't be nearer the real one than the gap without."], "caution": "Some of these results are doubtful; see the notes after them.", "structure": {"cell": {"a": 8.476, "c": 12.018}, "sites": [["Cs", "4d", 0, 0.5, 0.25], ["Au", "2a", 0, 0, 0], ["I", "4e", 0, 0, 0.2695], ["I", "8h", 0.2221, 0.2221, 0], ["Br", "2b", 0, 0, 0.5]], "relaxed_in": "r²SCAN+rVV10", "before_relaxation": {"source": "a calculated one from the Alexandria database", "space_group": "I4/mmm", "cell": {"a": 8.701, "c": 12.546}, "sites": [["Cs", "4d", 0, 0.5, 0.25], ["Au", "2a", 0, 0, 0], ["I", "4e", 0, 0, 0.277], ["I", "8h", 0.218, 0.218, 0], ["Br", "2b", 0, 0, 0.5]]}}, "values": {"formation_energy_eV_per_atom": -0.788, "energy_above_hull_meV_per_atom": 46, "cohesive_energy_eV_per_atom": 2.34, "band_gap_eV": 1.03, "gap_is_direct": false, "least_direct_gap_eV": 1.16, "density_g_per_cm3": 5.02, "volume_Å3_per_atom": 43.17, "magnetic_order": "none", "formation_energy_with_spin_orbit_eV_per_atom": -0.782, "band_gap_with_spin_orbit_eV": 0.79, "least_direct_gap_with_spin_orbit_eV": 0.98, "dimensions_of_bonding": 3, "is_polar": false, "nearest_neighbours_Å": {"Au–I": 2.66, "I–Br": 2.77, "Cs–I": 4.24}, "neighbours": {"Cs": "12 I (4 at 4.24 and 8 at 4.26 Å) [CsI₁₂ cuboctahedron]", "Au": "6 I (4 at 2.66 and 2 at 3.24 Å) [AuI₄ square]", "I1": "1 Br at 2.77 Å, 1 Au at 3.24 Å (Br–I–Au 180°) and 4 Cs at 4.24 Å", "I2": "1 Au at 2.66 Å and 4 Cs at 4.26 Å", "Br": "2 I at 2.77 Å (180° apart)"}, "lowest_mixture_of_other_formulas": [{"formula": "CsAuI3", "space_group": "I4/mmm", "share_of_atoms": 0.5, "formation_energy_eV_per_atom": -0.82, "structure_is_from": "the Materials Project"}, {"formula": "CsI2Br", "space_group": "Pnma", "share_of_atoms": 0.4, "formation_energy_eV_per_atom": -1.06, "structure_is_from": "the Materials Project"}, {"formula": "I2", "share_of_atoms": 0.1}], "energy_above_that_mixture_meV_per_atom": 46}, "notes_on_the_results": {"notes": ["No moments survive from a start with parallel spins.", "The band gap is indirect, from Γ to the zone-boundary point k = (0.5, 0.5, 0.5). The least direct gap lies at a point near k = (0.5, 0.5, 0.4). Here k is in the reciprocal axes of the conventional cell.", "In our tests on compounds of Rh, Ir, Pd, Pt or Au with oxygen or a halogen, so narrow a gap in r²SCAN+rVV10 was typically 45 to 65% narrower than HSE06's, which may itself be too wide."], "on_the_method": {"known_error": "On compounds with a large volume per atom in our tests, it missed measured formation enthalpies by 0.06 eV per atom and volumes by 1.7% on average. Its competing phases and elements may have used any of our builds. Put on one zero, their energies agreed within 0.13 meV per atom in nine of ten, but about one magnetic run in fifty ended in another state."}}, "run_times": {"relaxation_and_ground_state": ["The learned potential PET-MAD, first guess at the structure, which DFT may not use (10 atoms): 13 s on 4 vCPUs (AMD EPYC).", "r²SCAN+rVV10 single point, 2 runs (10 atoms): 9 s (16 k-points) and 20 s (3×3×3 k-mesh, spin-polarised) on 4 vCPUs (Intel Xeon).", "r²SCAN+rVV10 relaxation (10 atoms, 3×3×3 k-mesh, 8 steps): 37 s on 4 vCPUs (Intel Xeon).", "r²SCAN+rVV10 relaxation (10 atoms, 5×5×5 k-mesh, 5 steps): 25 s on 16 vCPUs (Intel Xeon).", "r²SCAN+rVV10 single point with band energies (10 atoms, 3×3×3 k-mesh, bands at 37 k-points): 5 s on 16 vCPUs (AMD EPYC).", "r²SCAN+rVV10 single point with band energies, 3 runs (10 atoms, 3×3×3 k-mesh): from 11 s (bands at 10 k-points) to 25 s (bands at 30 k-points) on 4 vCPUs (Intel Xeon), summing to 48 s.", "r²SCAN+rVV10+SOC single point with band energies, 2 runs (10 atoms, 16 k-points): 19 s (bands at 11 k-points) and 61 s (with a search for the band edges over many further k-points) on 16 vCPUs (Intel Xeon).", "Together these used 38 vCPU-minutes."]}}